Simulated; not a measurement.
{"formula": "Zr4NbC5", "space_group": "I4/mmm", "property": "electric field gradients and quadrupole couplings", "method": {"name": "r²SCAN", "program": "dft", "known_error": "In our tests on 74 crystals, 83 quadrupole couplings of various elements lay typically 10% from the measured ones, and within 25% four times in five, though small ones can be far off."}, "notes": ["The gradients are for atoms at rest. Vzz is the tensor's principal value of largest size. A coupling is the size of eQVzz/h, for the isotope's tabulated quadrupole moment Q (Stone, IAEA, INDC(NDS)-0833, 2021). A site's number counts its element's sites in the structure's order."], "caution": "Some of these results are doubtful; see the notes after them.", "values": {"sites": {"Zr1": {"Vzz_1e21_V_per_m2": 3.24, "asymmetry": 0.0, "isotope": "91Zr", "quadrupole_coupling_size_MHz": 13.8, "highest_NQR_line_MHz": 4.14}, "Zr2": {"Vzz_1e21_V_per_m2": -0.5, "asymmetry": 0.0, "isotope": "91Zr", "quadrupole_coupling_size_MHz": 2.12, "highest_NQR_line_MHz": 0.637}, "Nb": {"Vzz_1e21_V_per_m2": -9.23, "asymmetry": 0.0, "Vzz_axis": "along c (towards a neighbouring C)", "isotope": "93Nb", "quadrupole_coupling_size_MHz": 71.4, "highest_NQR_line_MHz": 11.9}, "C1": {"Vzz_1e21_V_per_m2": -0.66, "asymmetry": 0.0}, "C2": {"Vzz_1e21_V_per_m2": -0.03}, "C3": {"Vzz_1e21_V_per_m2": 0.16, "asymmetry": 0.0}}}, "structure": {"cell": {"a": 3.3, "c": 23.276}, "sites": [["Zr", "4e", 0, 0, 0.1995], ["Zr", "4e", 0, 0, 0.4015], ["Nb", "2a", 0, 0, 0], ["C", "2b", 0, 0, 0.5], ["C", "4e", 0, 0, 0.0963], ["C", "4e", 0, 0, 0.3007]], "relaxed_in": "r²SCAN", "starting_structure": "a calculated one, made by putting other elements into a structure from the Materials Project or the Crystallography Open Database and relaxing it with the learned potential PET-OMat"}, "ground_state": {"method": "r²SCAN", "program": "dft", "energy_above_hull_meV_per_atom": 17, "magnetic_order": "none"}, "notes_on_the_results": {"notes": ["By Löwdin's projections, Nb's d orbitals hold 3.80 electrons, and dxy + dx²−y² − (dxz + dyz)/2 − dz² is −0.09, with z along the axis of Vzz. These counts move charge from anions to cations, so they compare only between sites with like neighbours, and to about 0.03 electron. A positive imbalance makes Vzz more positive, but uneven p orbitals, which aren't counted, often outweigh it.", "At Zr1, Zr2, C1, C2 and C3, a coarser mesh of k-points may change the gradient by up to a quarter, or by 0.04 × 10²¹ V/m² where it is small.", "At C2 the asymmetry comes out as 0.00. Only Vzz is given as a value, and it shows only that the gradient is near zero, since in a metal so small a one may be mostly the k-mesh's noise."]}, "run_times": {"this_property": ["r²SCAN single point with electric field gradients, 2 runs (10 atoms): 6 s (1,600 k-points) and 8 s (3,125 k-points) on 16 vCPUs (AMD EPYC).", "r²SCAN single point (10 atoms, 675 k-points): 10 s on 4 vCPUs (AMD EPYC).", "Together these used 4.4 vCPU-minutes."]}}